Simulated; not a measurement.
{"material": "CuPd(110) on ZnGa₂O₄(001) (spinel structure)", "family": "metal films on oxides and halides", "design": {"metal": "CuPd(110)", "substrate": "ZnGa2O4(001)"}, "interface": "CuPd(110) on ZnGa₂O₄(001) (spinel structure)", "metal_structure": "caesium chloride", "model": "A clean film on a clean face, at 0 K. It is strained to a common cell with at least six of its atoms to a layer, and never to a smaller one or a multiple of that, even where the two lattices match, so it usually meets the face at many different sites. The work of adhesion is the work to part them, or twice the metal's surface energy if that is less. The contact angle follows from it by the Young–Dupré equation.", "method": "r²SCAN+rVV10 with PAW at 450 eV, in the DFT code. The learned potential PET-MAD searched for the face's reconstruction and the film's placing, and DFT relaxed the lowest that it found, with the ceramic's lower half held and the film's outer layers rigid. There is no dipole correction. Each material's crystal and surface energy, and an insulator's band edges, were calculated once beforehand, and aren't among this design's timed runs.", "check_against_measurements": {"summary": "The work of adhesion was compared with published wetting, mostly read at second hand (Harding 1970, Ogino 1973, Li 1992, Gladkikh 2015, and others). Nearly all is of liquid drops, whose works were divided by 0.78, the median ratio of the liquids' measured tensions to the calculated surface energies. On 46 pairs, changes were 0.73 J/m² off, against 0.84 for predicting none, but changes of substrate alone were no better than predicting none, and Fe, Co and Ni on silica came out about 1 J/m² too low. So the least change is supported only for a change of metal. A single contact angle, fitted to all pairs, does better, at 0.60. Pairs that reacted in the laboratory were left out, though some are allowed here, such as Ti on MgO. The angle was not scored, and the height and the barrier are unchecked. Three pairs that were found later, on Y₂O₃ and BaTiO₃, were missed by 0.4 to 0.6 J/m², and leave those figures nearly as they are. Only 16 of the listed crystals were compared, so the rest are unchecked, as are films of Sb, Bi and compounds.", "properties": {"work of adhesion": {"bar": "missed, with an error in a change of 0.73 J/m² where at most 0.45 was allowed, and 73% of signs right where 80% were needed", "least_change_taken_as_resolved": "0.8 J/m²"}}, "failed": {"a work of adhesion's change between two substrates": "an error in a change of 0.68 J/m², against a bar of 0.45 and 0.60 for predicting no change"}}, "known_limit": "The work to part is the strained film's, while the metal's surface energy is the unstrained one. The contact angle, the cap on the work of adhesion and any interface energy therefore mix the two, and may be biased where the strain changes the film's area by over 5%, as it does in this cell. The size of that bias wasn't calculated.", "warnings": ["This face is polar, so half of its outermost plane was moved to the slab's other side. A real one may be compensated otherwise.", "The film is perfectly ordered, and none of its elements is let gather at a face. Its contact angle is only formal."], "work_of_adhesion_J_per_m2": 1.36, "work_to_part_J_per_m2": 1.36, "work_to_part_before_sides_relax_J_per_m2": 1.91, "work_to_part_by_PET_MAD_J_per_m2": 1.01, "contact_angle_degrees": 108, "metal_surface_energy_J_per_m2": 1.95, "ceramic_surface_energy_mean_of_both_faces_J_per_m2": 1.59, "first_layer_above_highest_ceramic_atom_angstrom": 1.67, "first_layer_to_nearest_ceramic_atom": {"Cu–Zn": {"least_angstrom": 2.36, "mean_angstrom": 3.33}, "Cu–O": {"least_angstrom": 2.02, "mean_angstrom": 2.62}, "Cu–Ga": {"least_angstrom": 2.66, "mean_angstrom": 3.08}, "Pd–Zn": {"least_angstrom": 2.41, "mean_angstrom": 3.52}, "Pd–O": {"least_angstrom": 2.34, "mean_angstrom": 2.83}, "Pd–Ga": {"least_angstrom": 2.7, "mean_angstrom": 3.18}}, "in_the_top_angstrom_of_a_cell_of_the_bare_face": "1 Zn, 8 O and 4 Ga", "area_angstrom2": 69.0, "film_principal_strains": [-0.0098, -0.0665], "angle_as_laid_between_film_shortest_in_plane_bond_and_face_shortest_repeat_degrees": 33.7, "k_mesh": [3, 3, 1], "electron_barrier_with_HSE06_edges_eV": 1.36, "ceramic_HSE06_gap_on_its_mesh_eV": 4.47, "barrier_range_over_the_middle_atoms_eV": 0.65, "barrier_definition": "The bulk's HSE06 conduction edge, lined up on the electrostatic potential at the slab's middle atoms, less the slab's r²SCAN+rVV10 Fermi level. The range is the span of those atoms' line-ups. That span is between single sites of a thin, relaxed slab, and isn't the mean's error. In 173 test designs the innermost atoms alone moved the mean by at most about 0.25 eV.", "bulk_HSE06_and_r2SCAN_edges_seconds_on_16_CPUs": 36, "crystals": ["CuPd is indexed in Pm-3m, with a = 2.966 Å, as DFT relaxed it. It started from the Crystallography Open Database's entry 9008813, which PET-MAD relaxed first."], "structure_relaxed_by_PET_MAD": {"cell_angstrom": [[5.874, 5.874, 0.0], [-5.874, 5.874, 0.0], [0.0, 0.0, 26.74]], "elements": ["Zn", "O", "O", "O", "O", "Ga", "Ga", "Ga", "Ga", "O", "O", "O", "O", "Zn", "Zn", "O", "O", "O", "O", "Ga", "Ga", "Ga", "Ga", "O", "O", "O", "O", "Zn", "Zn", "O", "O", "O", "O", "Ga", "Ga", "Ga", "Ga", "O", "O", "O", "O", "Zn", "Zn", "O", "O", "O", "O", "Ga", "Ga", "Ga", "Ga", "O", "O", "O", "O", "Zn", "Pd", "Pd", "Pd", "Pd", "Pd", "Pd", "Cu", "Cu", "Cu", "Cu", "Cu", "Cu", "Pd", "Pd", "Pd", "Pd", "Pd", "Pd", "Cu", "Cu", "Cu", "Cu", "Cu", "Cu", "Pd", "Pd", "Pd", "Pd", "Pd", "Pd", "Cu", "Cu", "Cu", "Cu", "Cu", "Cu", "Pd", "Pd", "Pd", "Pd", "Pd", "Pd", "Cu", "Cu", "Cu", "Cu", "Cu", "Cu"], "positions_angstrom": [[2.903, 7.26, 5.5], [-0.075, 11.529, 5.812], [0.06, 5.662, 5.837], [0.049, 8.982, 5.816], [-0.064, 3.116, 5.792], [-1.425, 10.181, 5.978], [-1.386, 4.456, 6.042], [1.412, 4.307, 5.982], [1.374, 10.328, 6.044], [2.925, 5.505, 5.52], [-2.939, 5.584, 6.001], [2.936, 3.104, 6.032], [-2.947, 3.091, 5.965], [-0.017, 7.323, 6.826], [-0.024, 1.449, 6.78], [1.624, 4.416, 7.949], [-4.261, 4.379, 7.982], [4.241, 4.427, 7.955], [-1.622, 4.367, 7.987], [-2.932, 8.774, 7.93], [2.927, 8.798, 8.084], [-2.933, 5.865, 7.937], [2.926, 5.813, 8.22], [-1.61, 7.318, 8.068], [4.234, 7.297, 8.084], [-4.289, 7.318, 7.998], [1.628, 7.296, 8.074], [-0.0, 10.279, 9.057], [-0.0, 4.405, 9.057], [-2.955, 8.668, 9.959], [2.924, 8.648, 10.073], [-2.948, 5.987, 9.983], [2.917, 6.011, 10.131], [1.446, 1.443, 9.962], [1.451, 7.343, 10.146], [-1.481, 7.324, 10.021], [4.39, 7.343, 10.143], [0.002, 8.662, 10.188], [-0.029, 2.792, 10.154], [0.012, 5.998, 10.215], [-0.046, 0.135, 10.181], [2.903, 4.34, 11.188], [-2.95, 4.413, 11.215], [-1.342, 7.357, 12.02], [-1.234, 1.484, 12.201], [1.334, 1.475, 11.961], [1.248, 7.333, 12.214], [-0.024, 5.833, 12.185], [5.882, 5.851, 12.15], [-0.008, 8.859, 12.148], [-0.004, 2.965, 12.096], [1.286, 4.368, 12.334], [1.273, 10.286, 12.294], [-1.356, 10.28, 12.338], [-1.315, 4.398, 12.383], [-2.973, 7.38, 12.988], [0.47, 11.399, 14.819], [3.434, 14.387, 15.056], [-1.467, 13.354, 14.566], [1.436, 16.278, 14.649], [-3.482, 15.273, 14.836], [-0.474, 18.279, 14.844], [1.004, 13.822, 14.751], [-1.94, 10.827, 14.205], [-1.087, 15.864, 14.501], [-3.929, 12.881, 14.076], [-2.948, 17.736, 14.926], [-5.903, 14.832, 14.816], [1.95, 12.924, 17.018], [-1.01, 9.994, 16.95], [-0.024, 14.867, 16.83], [-2.937, 11.914, 16.378], [-1.924, 16.76, 16.965], [-4.849, 13.848, 16.926], [-0.541, 12.441, 16.923], [2.376, 15.442, 17.025], [-2.414, 14.286, 16.927], [0.552, 17.277, 16.96], [-4.403, 16.319, 16.986], [-1.426, 19.218, 17.054], [0.58, 11.513, 19.142], [3.517, 14.449, 19.142], [-1.378, 13.47, 19.142], [1.559, 16.407, 19.142], [-3.336, 15.428, 19.142], [-0.399, 18.365, 19.142], [1.07, 13.96, 19.142], [-1.867, 11.023, 19.142], [-0.888, 15.918, 19.142], [-3.825, 12.981, 19.142], [-2.846, 17.876, 19.142], [-5.783, 14.939, 19.142], [2.049, 12.981, 21.239], [-0.888, 10.044, 21.239], [0.091, 14.939, 21.239], [-2.846, 12.002, 21.239], [-1.867, 16.897, 21.239], [-4.804, 13.96, 21.239], [-0.399, 12.492, 21.24], [2.538, 15.428, 21.24], [-2.356, 14.449, 21.24], [0.58, 17.386, 21.24], [-4.314, 16.407, 21.24], [-1.378, 19.344, 21.24]]}, "structure_relaxed_by_DFT": {"cell_angstrom": [[5.874, 5.874, 0.0], [-5.874, 5.874, 0.0], [0.0, 0.0, 26.74]], "elements": ["Zn", "O", "O", "O", "O", "Ga", "Ga", "Ga", "Ga", "O", "O", "O", "O", "Zn", "Zn", "O", "O", "O", "O", "Ga", "Ga", "Ga", "Ga", "O", "O", "O", "O", "Zn", "Zn", "O", "O", "O", "O", "Ga", "Ga", "Ga", "Ga", "O", "O", "O", "O", "Zn", "Zn", "O", "O", "O", "O", "Ga", "Ga", "Ga", "Ga", "O", "O", "O", "O", "Zn", "Pd", "Pd", "Pd", "Pd", "Pd", "Pd", "Cu", "Cu", "Cu", "Cu", "Cu", "Cu", "Pd", "Pd", "Pd", "Pd", "Pd", "Pd", "Cu", "Cu", "Cu", "Cu", "Cu", "Cu", "Pd", "Pd", "Pd", "Pd", "Pd", "Pd", "Cu", "Cu", "Cu", "Cu", "Cu", "Cu", "Pd", "Pd", "Pd", "Pd", "Pd", "Pd", "Cu", "Cu", "Cu", "Cu", "Cu", "Cu"], "positions_angstrom": [[2.903, 7.26, 5.5], [-0.075, 11.529, 5.812], [0.06, 5.662, 5.837], [0.049, 8.982, 5.816], [-0.064, 3.116, 5.792], [-1.425, 10.181, 5.978], [-1.386, 4.456, 6.042], [1.412, 4.307, 5.982], [1.374, 10.328, 6.044], [2.925, 5.505, 5.52], [-2.939, 5.584, 6.001], [2.936, 3.104, 6.032], [-2.947, 3.091, 5.965], [-0.017, 7.323, 6.826], [-0.024, 1.449, 6.78], [1.624, 4.416, 7.949], [-4.261, 4.379, 7.982], [4.241, 4.427, 7.955], [-1.622, 4.367, 7.987], [-2.932, 8.774, 7.93], [2.927, 8.798, 8.084], [-2.933, 5.865, 7.937], [2.926, 5.813, 8.22], [-1.61, 7.318, 8.068], [4.234, 7.297, 8.084], [-4.289, 7.318, 7.998], [1.628, 7.296, 8.074], [0.0, 10.279, 9.057], [0.0, 4.405, 9.057], [-2.957, 8.668, 9.95], [2.92, 8.648, 10.057], [-2.952, 5.992, 9.97], [2.916, 6.006, 10.119], [1.443, 1.448, 9.967], [1.452, 7.34, 10.156], [-1.482, 7.323, 10.019], [4.387, 7.342, 10.149], [-0.003, 8.662, 10.169], [-0.029, 2.791, 10.136], [0.009, 6.001, 10.191], [-0.044, 0.137, 10.157], [2.899, 4.339, 11.196], [-2.948, 4.411, 11.208], [-1.353, 7.355, 11.988], [-1.246, 1.475, 12.156], [1.324, 1.476, 11.953], [1.241, 7.334, 12.177], [-0.038, 5.828, 12.17], [5.874, 5.847, 12.128], [-0.018, 8.859, 12.134], [-0.022, 2.968, 12.089], [1.272, 4.369, 12.293], [1.263, 10.284, 12.232], [-1.355, 10.283, 12.312], [-1.317, 4.396, 12.331], [-2.973, 7.332, 12.968], [0.498, 11.42, 14.765], [3.452, 14.401, 14.991], [-1.443, 13.378, 14.576], [1.458, 16.294, 14.619], [-3.472, 15.289, 14.758], [-0.439, 18.299, 14.783], [1.024, 13.838, 14.738], [-1.912, 10.852, 14.199], [-1.06, 15.879, 14.566], [-3.889, 12.888, 14.022], [-2.911, 17.734, 14.906], [-5.886, 14.857, 14.79], [1.962, 12.928, 16.968], [-0.995, 10.006, 16.904], [-0.008, 14.869, 16.814], [-2.931, 11.927, 16.379], [-1.91, 16.776, 16.938], [-4.837, 13.855, 16.884], [-0.528, 12.448, 16.875], [2.391, 15.443, 16.969], [-2.407, 14.31, 16.869], [0.558, 17.281, 16.903], [-4.383, 16.318, 16.922], [-1.413, 19.232, 16.986], [0.574, 11.504, 19.088], [3.511, 14.441, 19.088], [-1.384, 13.462, 19.088], [1.553, 16.399, 19.088], [-3.342, 15.42, 19.088], [-0.405, 18.357, 19.088], [1.063, 13.951, 19.088], [-1.874, 11.015, 19.088], [-0.894, 15.909, 19.088], [-3.831, 12.972, 19.088], [-2.852, 17.867, 19.088], [-5.789, 14.93, 19.088], [2.042, 12.972, 21.185], [-0.895, 10.036, 21.185], [0.084, 14.93, 21.185], [-2.852, 11.994, 21.185], [-1.874, 16.888, 21.185], [-4.81, 13.951, 21.185], [-0.405, 12.483, 21.185], [2.532, 15.42, 21.185], [-2.363, 14.441, 21.185], [0.574, 17.378, 21.185], [-4.321, 16.399, 21.185], [-1.384, 19.336, 21.185]]}, "notes_on_the_results": {"warnings": ["The ceramic's highest atom, from which the height is taken, is one Zn that stands 0.36 Å higher than the top of the bare face. It needn't have risen alone."]}, "run_times": ["search of a film's placings with PET-MAD (104 atoms): 60 s on 16 vCPUs (AMD EPYC).", "r²SCAN+rVV10 relaxation of a slab, 5 runs (48 to 104 atoms): 80 to 370 s each on 16 vCPUs (Intel Xeon).", "r²SCAN+rVV10 levels of a slab (104 atoms): 72 s on 16 vCPUs (Intel Xeon)."]}